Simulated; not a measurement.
{"formula": "Cs4RbNaAs2", "space_group": "P-6m2", "property": "band gap", "method": {"name": "HSE06, without phonons or spin–orbit coupling, but for the values that name the coupling", "program": "dft", "known_error": "In our tests on 27 semiconductors to which it gave under 1 eV, HSE06 missed the measured gap by 0.2 eV on average."}, "structure": {"cell": {"a": 5.803, "c": 11.505}, "sites": [["Cs", "2g", 0, 0, 0.3356], ["Cs", "2h", "1/3", "2/3", 0.165], ["Rb", "1e", "2/3", "1/3", 0], ["Na", "1f", "2/3", "1/3", 0.5], ["As", "1a", 0, 0, 0], ["As", "1d", "1/3", "2/3", 0.5]], "relaxed_in": "r²SCAN+rVV10", "starting_structure": "a calculated one from the Open Quantum Materials Database"}, "values": {"band_gap_eV": 0.42, "gap_type": "indirect", "valence_top_at": "H", "conduction_bottom_at": "Γ", "least_direct_gap_eV": 0.77, "least_direct_gap_at": "Γ", "band_gap_with_spin_orbit_eV": 0.38}, "ground_state": {"method": "r²SCAN+rVV10", "program": "dft", "energy_above_hull_meV_per_atom": 22, "band_gap_eV": 0.15, "magnetic_order": "none"}, "notes_on_the_results": {"notes": ["The gap with spin–orbit coupling is HSE06's, less the 0.04 eV that the coupling takes from the gap in r²SCAN on this structure."]}, "run_times": {"this_property": ["HSE06 single point with band energies, 2 runs (8 atoms, 75 k-points): 50 s (bands at 3 k-points) and 83 s (bands at 5 k-points) on 16 vCPUs (Intel Xeon).", "r²SCAN single point, 2 runs (8 atoms): 16 s (32 k-points) and 27 s (196 k-points) on 4 vCPUs (Intel Xeon).", "r²SCAN single point with band energies, 2 runs (8 atoms, 81 k-points): 21 s (bands at 12 k-points) and 42 s (bands at 57 k-points) on 4 vCPUs (Intel Xeon).", "r²SCAN+SOC single point with band energies (8 atoms, 75 k-points, with a search for the band edges over many further k-points): 19 s on 16 vCPUs (Intel Xeon).", "Together these used 48 vCPU-minutes.", "Of these, the runs added for a study of the band edges with spin–orbit coupling (methods run: r²SCAN, r²SCAN+SOC) used 12 vCPU-minutes.", "A calculation may also rest on runs that weren't added for it."]}}